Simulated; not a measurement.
{"formula": "Eu2TlIn3", "space_group": "P3m1", "property": "electric field gradients and quadrupole couplings", "method": {"name": "r²SCAN", "program": "dft", "known_error": "In our tests on 74 crystals, none a known magnet or with a U, 83 quadrupole couplings lay typically 10% from the measured ones, but small ones can be far off, and in four salts with nearly degenerate d orbitals Fe's Mössbauer splittings were mostly 1.6 to 3 times too large."}, "notes": ["The gradients are for atoms at rest. Vzz is the tensor's principal value of largest size. A coupling is the size of eQVzz/h, for the isotope's tabulated quadrupole moment Q (Stone, IAEA, INDC(NDS)-0833, 2021). A site's number counts its element's sites in the structure's order.", "Spin–orbit coupling is left out, which can move the gradients at and beside Eu, Tl and In. In our tests it moved some heavy elements' by next to nothing, and Bi's in Bi₂Se₃ by over half.", "We haven't compared a gradient at Eu with measurement, so the known error doesn't cover it.", "We haven't compared a gradient at Tl with measurement, so the known error doesn't cover it.", "The gradients are those of the magnetic state, whose order, uneven filling of the orbitals or slight distortion can give a site a gradient or an asymmetry that the structure's symmetry forbids. Where it makes a site's atoms differ, the largest is given. An NQR line leaves out the hyperfine field of that order, which would split it.", "The remaining notes are on the crystal's structure and ground state.", "r²SCAN puts Eu's filled 4f levels too high, which narrows the gap of a compound of divalent Eu or closes it, and its volume can be 5% too small.", "r²SCAN can choose the wrong magnetic order in a metal."], "caution": "Some of these results are doubtful; see the notes after them.", "values": {"sites": {"Eu1": {"Vzz_1e21_V_per_m2": -0.86, "asymmetry": 0.0, "isotope": "151Eu", "quadrupole_coupling_size_MHz": 18.7, "highest_NQR_line_MHz": 5.62}, "Eu2": {"Vzz_1e21_V_per_m2": -0.67, "asymmetry": 0.0, "isotope": "151Eu", "quadrupole_coupling_size_MHz": 14.7, "highest_NQR_line_MHz": 4.4}, "Tl": {"Vzz_1e21_V_per_m2": 9.19, "asymmetry": 0.0}, "In1": {"Vzz_1e21_V_per_m2": 5.74, "asymmetry": 0.0, "Vzz_axis": "along c (towards a neighbouring Tl)", "isotope": "115In", "quadrupole_coupling_size_MHz": 107, "highest_NQR_line_MHz": 17.9}, "In2": {"Vzz_1e21_V_per_m2": 2.9, "asymmetry": 0.0, "Vzz_axis": "along c (towards a neighbouring In)", "isotope": "115In", "quadrupole_coupling_size_MHz": 54.1, "highest_NQR_line_MHz": 9.01}, "In3": {"Vzz_1e21_V_per_m2": 4.36, "asymmetry": 0.0, "Vzz_axis": "along c (towards a neighbouring In)", "isotope": "115In", "quadrupole_coupling_size_MHz": 81.4, "highest_NQR_line_MHz": 13.6}}}, "structure": {"cell": {"a": 5.006, "c": 7.898}, "sites": [["Eu", "1a", 0, 0, 0], ["Eu", "1a", 0, 0, 0.4998], ["Tl", "1b", "1/3", "2/3", 0.1985], ["In", "1b", "1/3", "2/3", 0.789], ["In", "1c", "2/3", "1/3", 0.2975], ["In", "1c", "2/3", "1/3", 0.703]], "relaxed_in": "r²SCAN", "starting_structure": "a calculated one from the Open Quantum Materials Database"}, "ground_state": {"method": "r²SCAN", "program": "dft", "energy_above_hull_meV_per_atom": 4, "magnetic_order": "ferromagnetic", "kind_of_order_is_decided_in_this_method": false}, "notes_on_the_results": {"notes": ["By Löwdin's projections, In1's p orbital along the axis of Vzz holds 0.65 electrons, and the two across it 0.73 each on average; In2's p orbital along the axis of Vzz holds 0.66 electrons, and the two across it 0.70 each on average; In3's p orbital along the axis of Vzz holds 0.68 electrons, and the two across it 0.73 each on average. These counts move charge from anions to cations, so they compare only between sites with like neighbours, and to about 0.03 electron. In our tests an imbalance of under 0.2 electron followed the gradient poorly.", "At Eu1, Eu2 and Tl, a coarser mesh of k-points may change the gradient by up to a quarter, or by 0.04 × 10²¹ V/m² where it is small.", "The remaining notes are on the crystal's structure and ground state.", "The magnetic order is undecided, since the lowest states are too close to rank with confidence.", "Spin–orbit coupling takes the ground state's density of states at the Fermi level from 0.16 to 0.25 per eV per atom."]}, "run_times": {"this_property": ["r²SCAN single point with electric field gradients, 2 runs (6 atoms, spin-polarised): 52 s (1,352 k-points) and 2.7 min (2,816 k-points) on 16 vCPUs (Intel Xeon).", "r²SCAN single point (6 atoms, 800 k-points, spin-polarised): 29 s on 16 vCPUs (AMD EPYC).", "Together these used 65 vCPU-minutes."]}}